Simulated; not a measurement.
{"material": "amorphous SiO₂/largely crystalline HfO₂ with an oxide layer of 75% Zr and 25% Y", "family": "dipole layers between amorphous silica and largely crystalline hafnia", "design": {"dopant": "Y", "codopant": "Zr", "share": 75}, "added_cations_1e14_per_cm2": {"Y": 1.81, "Zr": 5.44}, "method": "Learned potentials made this structure. NEP89 quenched the two films, and PET-MAD relaxed them, and then, with every mass set to 25 u, melted the middle of the stack at 5000 K, held it at 3200 K for 4.5 ps, cooled it to 1400 K in 9 ps and then to 100 K, and relaxed it. r²SCAN at 500 eV (PAW, Γ point, dipole correction) then relaxed it for up to 12 steps, towards 0.12 eV/Å. Atoms tagged 0 stayed where the potentials put them, and those tagged 2 moved as one body. The undoped stacks' and crystalline oxides' values were calculated beforehand in the DFT code, with the same PAW files. A threshold shift is the vacuum step of a blank, which is the same stack with a layer of HfO₂, less this stack's.", "check_against_measurements": "This method missed its check: for six elements, differences between mean shifts were 0.32 V off, where 0.25 was allowed and predicting no change gives 0.44. That supports a large change's direction, and not its size. The other quantities are unchecked. Measured with Y alone, in other stacks: −0.14 V for 0.1 nm of its oxide, and −0.22 V for 0.7 nm (Zheng et al., IEEE Transactions on Electron Devices, 2022). No measured shift was compared for Zr.", "limits": "There is no silicon channel, gate metal or fixed charge, and the layer was put at the interface by hand. The potentials have no explicit long-range electrostatics. PET-MAD's energies favour large dipoles more than r²SCAN's do, so it probably exaggerates differences between layers. The slab's free faces can set its gap. The melt's height is fixed by an assumed volume for each oxide, which the added thickness mostly repeats.", "note": "This is one small glass. Its step scatters from glass to glass by 0.6 to 1.2 V, depending on the layer, so only the mean of many is a prediction. A state's shares are as the DFT code divides it among the atoms, and another division would give other shares.", "zero_of_the_shifts": "The blank only adds HfO₂ to HfO₂, which should shift nothing, yet its vacuum step lies 0.26 ± 0.05 V from that of the stack with no layer, for an unknown cause. So the zero of these shifts is unsure by about that much, and those from the blank were mostly more negative than the measured ones. This layer's mean shift is negative from the blank and positive from the stack with no layer, so the calculation doesn't show which way it moves a threshold.", "threshold_shift_of_all_cells_V": {"mean": -0.12, "standard_error": 0.061, "cells": 127, "mean_from_the_stack_with_no_layer": 0.141}, "r2SCAN": {"vacuum_step_hafnia_less_silica_eV": -2.9, "slab_gap_eV": 3.076, "highest_filled_state_shares": {"O": 0.97, "Si": 0.03, "Hf": 0.0, "Zr": 0.0, "Y": 0.0}, "lowest_empty_state_shares": {"O": 0.45, "Si": 0.0, "Hf": 0.55, "Zr": 0.0, "Y": 0.0}, "threshold_shift_V": 1.934, "largest_force_left_eV_per_angstrom": 0.089, "dopants": {"Y": {"effective_coordination_number": 5.22, "oxygen_bond_angstrom": 2.267, "share_of_its_oxygens_on_Si": 0.0, "share_of_its_oxygens_on_Hf": 1.0}, "Zr": {"effective_coordination_number": 4.94, "oxygen_bond_angstrom": 2.053, "share_of_its_oxygens_on_Si": 0.46, "share_of_its_oxygens_on_Hf": 0.62}}, "Si_O_Si_bridges": 42, "oxygens_on_one_Si": 12, "O_O_bonds": 0}, "HSE06_on_that_structure": {"vacuum_step_hafnia_less_silica_eV": -3.119, "slab_gap_eV": 4.097}, "structure_from_the_learned_potentials": {"cell_angstrom": [10.5, 10.5, 29.0], "elements": "O Si Si Si O O O Si O O O O O O O Si O O Si Si O O Si O O Si O O Si O Si O Si O Si O O O Si O O O O O Si Si O O O Si O O O O Si O O Si O O O O O Si O Si O Si Si Si O O O O Hf O O O Hf Hf O Hf O Hf Hf O O Hf O O O O Hf O O O O Hf Hf O O O Hf O O Hf O O O O Hf O Hf Hf O O Hf Hf Hf O O O O O O O O O Hf O O Hf Hf Hf Hf O O O O Hf O O O O Zr O O Zr Y O Zr O O O O Zr Zr O O O Y Zr O O O O O", "tags": "00010101100101010011101101110001011110000001000010010101011110101100010112121211111222221212111212222222112122211212121121221211112122121122211111111111111111111111111", "positions_angstrom": [[7.743, 0.365, 5.447], [9.655, 6.299, 8.066], [7.18, 1.645, 6.322], [8.708, 6.398, 10.921], [1.966, 5.513, 5.649], [2.627, 3.979, 9.565], [10.245, 7.582, 7.28], [1.295, 10.334, 9.74], [2.108, 0.293, 11.06], [6.762, 8.245, 5.252], [7.498, 1.3, 7.9], [6.865, 0.761, 12.459], [8.402, 5.485, 7.415], [2.922, 0.442, 16.118], [0.429, 5.288, 7.987], [2.09, 10.178, 12.599], [3.124, 0.401, 6.673], [3.268, 7.054, 7.411], [10.155, 8.875, 11.829], [2.106, 3.885, 11.1], [7.175, 6.875, 10.884], [9.973, 4.476, 5.695], [5.586, 6.62, 10.946], [4.978, 8.83, 17.672], [5.882, 6.712, 7.24], [2.719, 5.784, 13.4], [9.086, 9.722, 12.685], [7.223, 10.473, 10.034], [1.796, 0.036, 7.543], [5.55, 1.588, 6.122], [4.544, 6.226, 7.998], [10.475, 9.547, 10.321], [3.195, 3.532, 8.09], [9.3, 6.799, 9.5], [0.614, 4.593, 15.23], [9.6, 7.344, 11.884], [9.522, 4.897, 14.996], [1.057, 1.199, 8.438], [6.973, 10.341, 8.449], [4.412, 6.795, 5.113], [4.245, 4.676, 7.615], [9.366, 8.758, 5.261], [4.045, 2.17, 8.198], [5.382, 5.219, 11.704], [7.913, 9.271, 5.841], [8.308, 4.665, 6.018], [7.144, 5.593, 5.214], [2.264, 9.379, 8.589], [3.161, 2.92, 11.871], [2.872, 6.86, 5.833], [5.365, 10.351, 8.091], [4.804, 6.513, 9.548], [7.734, 9.245, 7.49], [5.787, 8.69, 14.105], [6.051, 6.814, 5.628], [8.677, 2.112, 10.782], [7.751, 3.126, 5.992], [7.233, 1.337, 10.979], [1.438, 0.626, 13.713], [1.121, 8.856, 12.541], [1.427, 5.725, 14.398], [1.903, 3.441, 7.078], [0.554, 3.382, 11.171], [0.908, 4.65, 6.555], [2.24, 5.343, 11.9], [4.473, 8.394, 13.154], [0.64, 10.018, 6.572], [0.274, 8.526, 6.081], [4.538, 0.976, 7.24], [9.465, 3.342, 11.524], [1.712, 7.989, 5.443], [6.07, 2.457, 10.806], [10.098, 0.293, 16.351], [2.22, 5.829, 22.066], [5.464, 2.235, 19.614], [10.193, 2.334, 21.859], [0.713, 4.056, 20.102], [2.221, 9.33, 22.069], [2.448, 3.921, 17.661], [3.963, 5.239, 20.092], [1.312, 2.207, 17.829], [10.358, 5.983, 19.569], [3.401, 7.245, 13.616], [3.686, 9.328, 23.466], [6.351, 0.585, 22.364], [7.466, 2.337, 22.067], [4.938, 5.835, 21.882], [6.351, 7.583, 22.365], [5.047, 6.11, 18.773], [4.981, 0.582, 23.839], [1.209, 3.126, 14.943], [7.797, 4.085, 23.883], [5.054, 9.366, 19.626], [6.074, 4.206, 20.227], [0.676, 4.634, 16.873], [7.463, 9.335, 22.069], [1.967, 8.38, 17.445], [3.686, 2.328, 23.466], [8.943, 2.334, 23.447], [10.235, 7.584, 23.814], [7.795, 0.586, 23.882], [10.192, 5.833, 21.859], [3.685, 5.829, 23.464], [4.938, 9.334, 21.883], [6.999, 4.764, 15.83], [1.627, 9.153, 19.326], [2.538, 7.578, 23.882], [1.229, 0.55, 20.209], [2.538, 4.079, 23.882], [4.982, 7.58, 23.839], [1.106, 0.579, 22.347], [6.197, 10.495, 15.97], [3.61, 7.152, 17.545], [1.106, 4.078, 22.344], [3.465, 8.219, 19.66], [2.538, 0.578, 23.887], [4.97, 4.709, 15.559], [8.943, 5.832, 23.447], [0.204, 2.119, 19.498], [8.662, 4.773, 19.004], [10.237, 4.08, 23.815], [1.002, 7.528, 20.292], [10.234, 0.583, 23.815], [4.982, 4.082, 23.84], [6.364, 7.905, 20.23], [4.939, 2.335, 21.883], [6.36, 0.466, 20.288], [7.378, 6.715, 17.55], [6.51, 8.326, 16.327], [2.447, 5.704, 18.865], [2.221, 2.327, 22.068], [7.128, 6.112, 19.415], [1.106, 7.58, 22.344], [8.942, 9.333, 23.447], [8.132, 0.994, 17.064], [7.465, 5.834, 22.067], [3.253, 5.384, 16.513], [8.76, 7.176, 20.036], [7.796, 7.583, 23.881], [6.351, 4.084, 22.365], [10.191, 9.333, 21.859], [4.219, 0.68, 18.863], [9.017, 1.276, 18.98], [10.292, 9.276, 18.699], [7.531, 10.061, 13.872], [4.996, 7.917, 11.704], [6.372, 1.951, 17.896], [4.648, 0.954, 16.823], [10.049, 8.586, 16.698], [7.761, 9.515, 17.802], [8.746, 5.091, 16.947], [3.608, 9.765, 13.003], [10.029, 6.625, 17.674], [8.087, 1.212, 14.939], [9.159, 3.107, 13.083], [1.194, 1.238, 15.581], [7.986, 3.222, 14.646], [8.246, 8.575, 15.3], [8.697, 2.981, 16.65], [3.888, 4.734, 13.873], [8.52, 9.412, 19.864], [5.043, 3.387, 12.246], [5.983, 3.245, 14.077], [3.705, 3.412, 19.357], [5.112, 6.824, 16.042], [8.829, 4.814, 11.184], [4.142, 3.022, 16.585]]}, "structure_after_r2SCAN": {"cell_angstrom": [10.5, 10.5, 29.0], "elements": "O Si Si Si O O O Si O O O O O O O Si O O Si Si O O Si O O Si O O Si O Si O Si O Si O O O Si O O O O O Si Si O O O Si O O O O Si O O Si O O O O O Si O Si O Si Si Si O O O O Hf O O O Hf Hf O Hf O Hf Hf O O Hf O O O O Hf O O O O Hf Hf O O O Hf O O Hf O O O O Hf O Hf Hf O O Hf Hf Hf O O O O O O O O O Hf O O Hf Hf Hf Hf O O O O Hf O O O O Zr O O Zr Y O Zr O O O O Zr Zr O O O Y Zr O O O O O", "tags": "00010101100101010011101101110001011110000001000010010101011110101100010112121211111222221212111212222222112122211212121121221211112122121122211111111111111111111111111", "positions_angstrom": [[7.743, 0.365, 5.447], [9.655, 6.299, 8.066], [7.18, 1.645, 6.322], [8.783, 6.329, 10.918], [1.966, 5.513, 5.649], [2.659, 3.972, 9.573], [10.245, 7.582, 7.28], [1.324, 10.314, 9.736], [2.176, 0.242, 11.048], [6.762, 8.245, 5.252], [7.498, 1.3, 7.9], [7.014, 0.701, 12.471], [8.402, 5.485, 7.415], [3.07, 0.328, 16.074], [0.429, 5.288, 7.987], [2.194, 10.074, 12.555], [3.124, 0.401, 6.673], [3.268, 7.054, 7.411], [10.256, 8.786, 11.813], [2.18, 3.822, 11.107], [7.239, 6.76, 10.92], [9.973, 4.476, 5.695], [5.646, 6.536, 10.926], [5.152, 8.692, 17.626], [5.882, 6.712, 7.24], [2.831, 5.697, 13.41], [9.222, 9.627, 12.719], [7.259, 10.428, 10.028], [1.796, 0.036, 7.543], [5.55, 1.588, 6.122], [4.544, 6.226, 7.998], [10.521, 9.507, 10.329], [3.195, 3.532, 8.09], [9.324, 6.803, 9.502], [0.767, 4.482, 15.229], [9.684, 7.26, 11.888], [9.671, 4.766, 14.987], [1.057, 1.199, 8.438], [6.973, 10.341, 8.449], [4.412, 6.795, 5.113], [4.245, 4.676, 7.615], [9.366, 8.758, 5.261], [4.045, 2.17, 8.198], [5.413, 5.131, 11.673], [7.913, 9.271, 5.841], [8.308, 4.665, 6.018], [7.144, 5.593, 5.214], [2.264, 9.379, 8.589], [3.241, 2.842, 11.852], [2.872, 6.86, 5.833], [5.365, 10.351, 8.091], [4.839, 6.49, 9.544], [7.734, 9.245, 7.49], [5.894, 8.582, 14.087], [6.051, 6.814, 5.628], [8.764, 2.044, 10.749], [7.751, 3.126, 5.992], [7.327, 1.275, 10.975], [1.546, 0.493, 13.702], [1.246, 8.742, 12.478], [1.564, 5.65, 14.441], [1.903, 3.441, 7.078], [0.646, 3.282, 11.18], [0.908, 4.65, 6.555], [2.307, 5.266, 11.929], [4.574, 8.303, 13.141], [0.64, 10.018, 6.572], [0.274, 8.526, 6.081], [4.538, 0.976, 7.24], [9.556, 3.267, 11.49], [1.712, 7.989, 5.443], [6.148, 2.376, 10.814], [10.266, 0.16, 16.341], [2.414, 5.7, 22.012], [5.635, 2.106, 19.561], [10.388, 2.204, 21.806], [0.928, 3.921, 20.053], [2.415, 9.2, 22.015], [2.622, 3.779, 17.634], [4.129, 5.125, 20.05], [1.48, 2.07, 17.792], [10.57, 5.862, 19.493], [3.511, 7.158, 13.629], [3.881, 9.199, 23.412], [6.545, 0.456, 22.311], [7.661, 2.207, 22.013], [5.133, 5.705, 21.828], [6.545, 7.454, 22.311], [5.223, 5.993, 18.751], [5.176, 0.453, 23.785], [1.366, 3.026, 14.903], [7.991, 3.956, 23.829], [5.25, 9.232, 19.572], [6.271, 4.067, 20.186], [0.836, 4.489, 16.873], [7.658, 9.205, 22.016], [2.169, 8.252, 17.408], [3.881, 2.198, 23.413], [9.138, 2.204, 23.393], [10.43, 7.454, 23.76], [7.99, 0.457, 23.828], [10.386, 5.703, 21.806], [3.88, 5.699, 23.41], [5.133, 9.204, 21.829], [7.149, 4.594, 15.854], [1.816, 9.031, 19.264], [2.733, 7.448, 23.829], [1.409, 0.428, 20.165], [2.733, 3.949, 23.828], [5.176, 7.45, 23.786], [1.301, 0.449, 22.294], [6.342, 10.354, 15.919], [3.789, 7.009, 17.5], [1.301, 3.949, 22.291], [3.656, 8.096, 19.633], [2.732, 0.448, 23.834], [5.125, 4.559, 15.523], [9.138, 5.703, 23.393], [0.381, 1.989, 19.455], [8.863, 4.647, 18.975], [10.431, 3.951, 23.761], [1.199, 7.404, 20.242], [10.428, 0.454, 23.761], [5.176, 3.952, 23.787], [6.567, 7.78, 20.182], [5.134, 2.206, 21.83], [6.544, 0.344, 20.245], [7.554, 6.581, 17.522], [6.664, 8.175, 16.282], [2.618, 5.59, 18.833], [2.416, 2.198, 22.015], [7.328, 5.982, 19.381], [1.3, 7.45, 22.291], [9.137, 9.203, 23.393], [8.313, 0.875, 17.048], [7.66, 5.704, 22.014], [3.418, 5.241, 16.491], [8.965, 7.043, 19.987], [7.991, 7.454, 23.828], [6.545, 3.955, 22.312], [10.386, 9.204, 21.806], [4.39, 0.54, 18.833], [9.202, 1.119, 18.959], [10.485, 9.133, 18.652], [7.644, 9.963, 13.863], [5.078, 7.835, 11.693], [6.528, 1.818, 17.848], [4.802, 0.808, 16.778], [10.211, 8.452, 16.638], [7.914, 9.4, 17.779], [8.907, 4.962, 16.92], [3.713, 9.674, 12.975], [10.202, 6.51, 17.619], [8.243, 1.093, 14.944], [9.236, 3.025, 13.045], [1.333, 1.131, 15.551], [8.114, 3.092, 14.634], [8.391, 8.462, 15.278], [8.871, 2.847, 16.647], [3.987, 4.63, 13.873], [8.712, 9.28, 19.812], [5.119, 3.3, 12.236], [6.097, 3.15, 14.068], [3.891, 3.297, 19.317], [5.286, 6.666, 16.002], [8.949, 4.744, 11.141], [4.294, 2.877, 16.567]]}, "run_times": ["melt and quench of 2 cells with the learned potential PET-MAD, 64 runs (167 atoms): 2,131 to 6,857 s each on 4 vCPUs (AMD EPYC, Intel Xeon).", "r²SCAN relaxation, 127 runs (167 atoms): 118 to 1,053 s each on 16 vCPUs (AMD EPYC, Intel Xeon).", "HSE06 single point, 4 runs (167 atoms): 379 to 1,100 s each on 16 vCPUs (AMD EPYC)."]}